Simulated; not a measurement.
{"formula": "Ta4MoS10", "space_group": "Cm", "property": "electric field gradients and quadrupole couplings", "method": {"name": "r²SCAN+rVV10", "program": "dft", "known_error": "In our tests on 74 crystals, none a known magnet or with a U, 83 quadrupole couplings lay typically 10% from the measured ones, but small ones can be far off, and in four salts with nearly degenerate d orbitals Fe's Mössbauer splittings were mostly 1.6 to 3 times too large."}, "notes": ["The gradients are for atoms at rest. Vzz is the tensor's principal value of largest size. A coupling is the size of eQVzz/h, for the isotope's tabulated quadrupole moment Q (Stone, IAEA, INDC(NDS)-0833, 2021). A site's number counts its element's sites in the structure's order.", "Spin–orbit coupling is left out, which can move the gradients at and beside Ta. In our tests it moved some heavy elements' by next to nothing, and Bi's in Bi₂Se₃ by over half.", "The gradients are those of the magnetic state, whose order, uneven filling of the orbitals or slight distortion can give a site a gradient or an asymmetry that the structure's symmetry forbids. Where it makes a site's atoms differ, the largest is given. An NQR line leaves out the hyperfine field of that order, which would split it.", "The remaining notes are on the crystal's structure and ground state.", "The magnetic orders were compared without spin–orbit coupling, which is strong on Ta, and can change which is lowest.", "r²SCAN+rVV10 can give a metal moments that are too large, or that the real one lacks, and can choose the wrong order."], "caution": "Some of these results are doubtful; see the notes after them.", "values": {"sites": {"Ta1": {"Vzz_1e21_V_per_m2": -15.7, "asymmetry": 0.03, "isotope": "181Ta", "quadrupole_coupling_size_MHz": 1207, "highest_NQR_line_MHz": 259}, "Ta2": {"Vzz_1e21_V_per_m2": -17.5, "asymmetry": 0.2, "isotope": "181Ta", "quadrupole_coupling_size_MHz": 1343, "highest_NQR_line_MHz": 287}, "Ta3": {"Vzz_1e21_V_per_m2": -18.2, "asymmetry": 0.24, "isotope": "181Ta", "quadrupole_coupling_size_MHz": 1393, "highest_NQR_line_MHz": 297}, "Ta4": {"Vzz_1e21_V_per_m2": -17.5, "asymmetry": 0.18, "isotope": "181Ta", "quadrupole_coupling_size_MHz": 1339, "highest_NQR_line_MHz": 286}, "Mo": {"Vzz_1e21_V_per_m2": -6.43, "asymmetry": 0.92, "isotope": "95Mo", "quadrupole_coupling_size_MHz": 3.42, "highest_NQR_line_MHz": 0.916}, "S1": {"Vzz_1e21_V_per_m2": -6.03, "asymmetry": 0.66, "Vzz_axis": "at 24° to its shortest bond (to Ta)", "isotope": "33S", "quadrupole_coupling_size_MHz": 10.1, "highest_NQR_line_MHz": 5.42}, "S2": {"Vzz_1e21_V_per_m2": -5.78, "asymmetry": 0.68, "Vzz_axis": "at 23° to its shortest bond (to Ta)", "isotope": "33S", "quadrupole_coupling_size_MHz": 9.7, "highest_NQR_line_MHz": 5.21}, "S3": {"Vzz_1e21_V_per_m2": -3.85, "asymmetry": 0.1, "Vzz_axis": "at 51° to its shortest bond (to Ta)", "isotope": "33S", "quadrupole_coupling_size_MHz": 6.45, "highest_NQR_line_MHz": 3.23}, "S4": {"Vzz_1e21_V_per_m2": -3.77, "asymmetry": 0.1, "Vzz_axis": "at 51° to its shortest bond (to Ta)", "isotope": "33S", "quadrupole_coupling_size_MHz": 6.32, "highest_NQR_line_MHz": 3.17}, "S5": {"Vzz_1e21_V_per_m2": -3.68, "asymmetry": 0.06, "Vzz_axis": "at 51° to its shortest bond (to Ta)", "isotope": "33S", "quadrupole_coupling_size_MHz": 6.18, "highest_NQR_line_MHz": 3.09}, "S6": {"Vzz_1e21_V_per_m2": -3.58, "asymmetry": 0.11, "Vzz_axis": "at 51° to its shortest bond (to Ta)", "isotope": "33S", "quadrupole_coupling_size_MHz": 6.0, "highest_NQR_line_MHz": 3.01}, "S7": {"Vzz_1e21_V_per_m2": 3.94, "asymmetry": 0.83, "Vzz_axis": "at 26° to its shortest bond (to Mo)", "isotope": "33S", "quadrupole_coupling_size_MHz": 6.61, "highest_NQR_line_MHz": 3.67}, "S8": {"Vzz_1e21_V_per_m2": 3.96, "asymmetry": 0.87, "Vzz_axis": "at 26° to its shortest bond (to Mo)", "isotope": "33S", "quadrupole_coupling_size_MHz": 6.65, "highest_NQR_line_MHz": 3.72}, "S9": {"Vzz_1e21_V_per_m2": -3.38, "asymmetry": 0.09, "Vzz_axis": "at 49° to its shortest bond (to Ta)", "isotope": "33S", "quadrupole_coupling_size_MHz": 5.67, "highest_NQR_line_MHz": 2.84}, "S10": {"Vzz_1e21_V_per_m2": -3.3, "asymmetry": 0.12, "Vzz_axis": "at 49° to its shortest bond (to Ta)", "isotope": "33S", "quadrupole_coupling_size_MHz": 5.53, "highest_NQR_line_MHz": 2.77}}}, "structure": {"cell": {"a": 27.616, "b": 3.299, "c": 6.42, "beta": 99.01}, "sites": [["Ta", "2a", 0, 0, 0], ["Ta", "2a", 0.1933, 0, 0.3878], ["Ta", "2a", 0.3977, 0, 0.7957], ["Ta", "2a", 0.7961, 0, 0.5935], ["Mo", "2a", 0.5965, 0, 0.1933], ["S", "2a", 0.048, 0, 0.3491], ["S", "2a", 0.082, 0, 0.9111], ["S", "2a", 0.2448, 0, 0.743], ["S", "2a", 0.2786, 0, 0.3055], ["S", "2a", 0.4475, 0, 0.1471], ["S", "2a", 0.4813, 0, 0.7099], ["S", "2a", 0.6445, 0, 0.5436], ["S", "2a", 0.6786, 0, 0.1038], ["S", "2a", 0.8463, 0, 0.9469], ["S", "2a", 0.8802, 0, 0.5065]], "relaxed_in": "r²SCAN+rVV10", "starting_structure": "a calculated one from the Materials Project"}, "ground_state": {"method": "r²SCAN+rVV10", "program": "dft", "energy_above_hull_meV_per_atom": 0, "magnetic_order": "ferromagnetic", "kind_of_order_is_decided_in_this_method": false}, "notes_on_the_results": {"notes": ["By Löwdin's projections, S1's p orbital along the axis of Vzz holds 1.55 electrons, and the two across it 1.41 each on average; S2's p orbital along the axis of Vzz holds 1.55 electrons, and the two across it 1.41 each on average; S8's p orbital along the axis of Vzz holds 1.41 electrons, and the two across it 1.50 each on average. These counts move charge from anions to cations, so they compare only between sites with like neighbours, and to about 0.03 electron. In our tests an imbalance of under 0.2 electron followed the gradient poorly.", "At Ta1, Ta2, Ta3, Ta4 and Mo, a coarser mesh of k-points may change the gradient by up to a quarter, or by 0.04 × 10²¹ V/m² where it is small.", "Where the asymmetry is near 1, Vzz's sign and axis say little.", "The remaining notes are on the crystal's structure and ground state.", "The magnetic order is undecided, since the lowest states are too close to rank with confidence."]}, "run_times": {"this_property": ["r²SCAN+rVV10 single point with electric field gradients, 2 runs (15 atoms, spin-polarised): 2.0 min (320 k-points) and 2.4 min (720 k-points) on 16 vCPUs (AMD EPYC).", "r²SCAN+rVV10 single point (15 atoms, 360 k-points, spin-polarised): 2.1 min on 16 vCPUs (AMD EPYC).", "Together these used 1.8 vCPU-hours."]}}